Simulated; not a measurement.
{"formula": "CaCeN2", "space_group": "R-3m", "property": "spin–orbit splittings at the band edges", "method": {"name": "r²SCAN with spin–orbit coupling", "program": "dft", "known_error": "In our tests on 11 semiconductors with no atom heavier than tellurium, r²SCAN's split-off energies were typically 5% under the measured ones (in Carrier and Wei, arXiv:cond-mat/0403409), while its gaps are usually too narrow, and its spin splittings have had only one test against measurement (Sakano et al., arXiv:1205.3005)."}, "notes": ["The bands, and so the gap, were made self-consistent with spin–orbit coupling, with no atom moved.", "The crystal has an inversion, which with time reversal keeps every level twofold, so no band's spins are split.", "Coordinates of k are in the reciprocal axes of the conventional cell.", "The remaining notes are on the crystal's structure and ground state.", "The gap in r²SCAN is typically 20 to 30% too narrow, by our tests."], "caution": "The crystal's structure or ground state is in some doubt; see the notes after the results.", "values": {"r²SCAN_gap_without_the_coupling_eV": 1.57, "r²SCAN_gap_with_the_coupling_eV": 1.48, "valence_top_at": "zone-boundary point k = (0, 0.5, 1)", "conduction_bottom_at": "zone-boundary point k = (0, 0, 1.5)", "valence_spin_splitting_meV": 0, "valence_spin_splitting_coefficient_α_eV_Å": 0, "conduction_spin_splitting_meV": 0, "conduction_spin_splitting_coefficient_α_eV_Å": 0}, "structure": {"cell": {"a": 3.567, "c": 17.087}, "sites": [["Ca", "3a", 0, 0, 0], ["Ce", "3b", 0, 0, 0.5], ["N", "6c", 0, 0, 0.2406]], "relaxed_in": "r²SCAN", "starting_structure": "a calculated one from the Alexandria database"}, "ground_state": {"method": "r²SCAN", "program": "dft", "energy_above_hull_meV_per_atom": 0, "magnetic_order": "none"}, "notes_on_the_results": {"notes": ["Without the coupling, neither edge is a threefold level that lies clear of the other bands, so no split-off energy is given.", "The remaining notes are on the crystal's structure and ground state.", "Learned potentials relaxed some other structures of this formula and put them higher, and DFT didn't calculate them, so one may still be lower."]}, "run_times": {"this_property": ["r²SCAN+SOC single point with band energies (4 atoms, 196 k-points, with a search for the band edges over many further k-points): 9 s on 4 vCPUs (AMD EPYC)."]}}